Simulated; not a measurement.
{"formula": "HfTaAlC", "space_group": "P-6m2", "property": "optical response and colour of a metal", "method": {"name": "r²SCAN", "program": "dft", "known_error": "In our tests on 21 metals, its reflectance near 633 nm missed the measured one by 4 percentage points in the median, but by 19 to 28 in copper, TiN and AuAl₂, and in an earlier test by 38 in VN."}, "notes": ["The spectrum is that of independent particles, without local fields or spin–orbit coupling. The free electrons' damping isn't calculated, but taken as 0.1 eV. The transitions between bands are smeared by 0.1 eV, and their lifetimes, which would smooth peaks and dips, are left out.", "A reflectance is a flat surface's at normal incidence, and the colour is that of its mirror reflection in daylight. They and ε are means over polarisations. The film is free-standing and has that mean ε, and the sunlight is AM1.5G. The sphere is far smaller than the wavelength, and a value for a range is a mean over photon energy.", "The lowest plasmon is taken as the first energy at which ε₁ rises through zero with an ε₂ under 2, or under 5 if that zero is sharp. The strongest peak of energy loss can lie far higher. Over 8 eV ε₁ often grazes zero, so the plasmon can be many eV wide, and another zero could have counted. Its energy hasn't been tested against measurement."], "values": {"unscreened_plasma_energy_of_free_electrons_eV": 3.65, "least_unscreened_plasma_energy_over_polarisations_eV": 3.09, "polarisation_of_plasmon_and_onset": "across c", "lowest_plasmon_eV": 19.54, "interband_onset_eV": null, "reflectance_percent": {"450 nm": 46, "550 nm": 43, "633 nm": 47, "650 nm": 48}, "permittivity_at_633_nm": {"ε1": 2.8, "ε2": 15}, "interband_ε2": {"0.5 eV": 25, "0.75 eV": 24, "1 eV": 32, "1.25 eV": 31, "1.5 eV": 26, "2 eV": 15, "3 eV": 14, "5 eV": 9.7}, "colour_CIELAB": {"L*": 73, "a*": 2, "b*": -2, "C*": 3}, "sunlight_absorbed_by_an_opaque_piece_percent": 48, "daylight_through_a_10_nm_film_percent": 29, "width_of_hyperbolic_range_eV": 0.0, "absorption_of_a_small_sphere_in_water_um2_per_um3": {"400 to 700 nm": 14, "700 to 1350 nm": 5.2}, "mean_interband_ε2_from_800_to_2500_nm": 28}, "structure": {"cell": {"a": 3.155, "c": 14.146}, "sites": [["Hf", "2g", 0, 0, 0.3344], ["Ta", "2h", "1/3", "2/3", 0.1555], ["Al", "1a", 0, 0, 0], ["Al", "1d", "1/3", "2/3", 0.5], ["C", "2i", "2/3", "1/3", 0.2421]], "relaxed_in": "r²SCAN", "starting_structure": "a calculated one, made by putting other elements into a structure from the Materials Project or the Crystallography Open Database and relaxing it with the learned potential PET-OMat"}, "ground_state": {"method": "r²SCAN", "program": "dft", "energy_above_hull_meV_per_atom": 33, "magnetic_order": "none"}, "notes_on_the_results": {"notes": ["The free electrons' plasma energy is 3.65 eV (3.9 across c and 3.1 along c). The plasmon is given for light polarised across c, where the crystal conducts best. That polarisation's ε₁ first rises through zero at 0.66 eV, but with an ε₂ of 25 that is too damped to count as a plasmon. The lowest zero that is sharp, or has little loss, is the plasmon at 19.54 eV.", "Up to 8 eV, the mean ε₂ of the transitions between bands has a local peak of 33 at 1.1 eV. For light polarised across c, the ε₂ of the transitions between bands is already over 1 at 0.3 eV, the lowest energy that is looked at, so no onset is given. A clear window, in which it stays under 1 just above the plasmon, is looked for only where the plasmon lies under 5 eV.", "The absorption of a small sphere of it in water has no strong, clear peak between 0.5 and 5 eV, but rises to 51 μm² per μm³ by 5 eV. The sphere's plasmon needs ε₁ near −3.5 and a small ε₂.", "From 6.65 eV to 7.36 eV, ε₁ is negative for one polarisation and positive for another, and that is the widest of several such stretches. But to count as hyperbolic it has to be larger in size than ε₂ in both, and no such range is 0.05 eV wide. Within that stretch it comes nearest at 6.92 eV, where ε is −1.8 + 7.0i across c and 0.77 + 9.1i along c."]}, "run_times": {"this_property": ["r²SCAN single point with independent-particle optics (8 atoms, 588 k-points, 105 bands, k·p interpolation between the k-points): 67 s on 4 vCPUs (AMD EPYC)."]}}